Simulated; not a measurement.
{"formula": "Sn4Te3S", "space_group": "R-3m", "property": "Bader charges", "method": {"name": "r²SCAN+rVV10, with Bader's analysis of the density", "program": "our DFT code", "known_error": "In our tests on over 100 crystals, our DFT code's and VASP's mean charges of an element differed by 0.01 e in the median, and by about 0.3 e at most, in perchlorates, where our DFT code's match a calculation with all the electrons."}, "notes": ["Sites are numbered by element in the order of the structure's list, and are given only where an element's atoms differ by 0.05 e or more.", "A Bader charge is not an oxidation state: in a salt it's usually smaller, and in an alloy it also counts how the atoms share the space.", "Our own script averages the atoms' charges, and gives any maximum of the density on a bond between two like atoms of a non-metal or metalloid to those atoms.", "Electrons between the atoms, as in an electride, count as an atom's unless the density has a maximum there.", "The values leave out spin–orbit coupling.", "The remaining notes are on the crystal's structure and ground state.", "The ground state's two gaps alone don't show whether spin–orbit coupling has inverted the bands."], "caution": "The crystal's structure or ground state is in some doubt; see the notes after the results.", "structure": {"cell": {"a": 4.385, "c": 42.671}, "sites": [["Sn", "6c", 0, 0, 0.1317], ["Sn", "6c", 0, 0, 0.3772], ["Te", "3a", 0, 0, 0], ["Te", "6c", 0, 0, 0.2455], ["S", "3b", 0, 0, 0.5]], "relaxed_in": "r²SCAN+rVV10", "starting_structure": "a calculated one from the Alexandria database"}, "values": {"mean_charges_e": {"Sn": 0.78, "Te": -0.69, "S": -1.02}, "charges_of_unlike_sites_e": {"Sn1": 0.86, "Sn2": 0.69}, "mean_basin_volumes_Å3": {"Sn": 24.7, "Te": 37.0, "S": 27.0}}, "ground_state": {"method": "r²SCAN+rVV10", "program": "our DFT code", "energy_above_hull_meV_per_atom": 38, "magnetic_order": "none"}, "notes_on_the_results": {"notes": ["The remaining notes are on the crystal's structure and ground state.", "The ground state's bands, in r²SCAN+rVV10, touch or overlap only slightly, and that functional can close a real gap."]}, "run_times": {"this_property": ["Our DFT code, r²SCAN+rVV10 single point with Bader charges (8 atoms, 432 k-points): 14 s on 4 vCPUs (AMD EPYC)."]}}